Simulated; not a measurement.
{"formula": "Nd4PmTm3Se8", "space_group": "R-3m", "property": "relaxed structure and formation energy", "method": {"name": "r²SCAN+rVV10", "program": "our DFT code"}, "notes": ["A learned potential took the relaxation's first steps, and DFT finished it. No distortion of lower symmetry was looked for, except any that an order of spins or orbitals brings, so the crystal may be unstable against one.", "The hull is built from a list of measured and predicted phases of these elements, in the same method. Most of those were relaxed by a learned potential and then loosely by DFT, which in a few left the potential's cell as it was.", "The density takes Pm's mass number as 145.", "The states at the Fermi level are averaged over about 0.1 eV.", "A label such as Nd1 counts that element's sites, in the structure's order.", "Our list of phases has no other structure of this formula, so none was compared.", "Nd, Pm and Tm are calculated as trivalent, with their 4f electrons held in the core, so those moments and levels are left out. Their PAW files are pslibrary's, regenerated with an added f projector that was set by agreement with VASP.", "Promethium has no stable isotope, so this crystal is radioactive."], "values": {"formation_energy_eV_per_atom": -2.075, "energy_above_hull_meV_per_atom": 7, "band_gap_eV": 0.0, "states_at_fermi_level_per_eV_per_atom": 0.44, "unenhanced_sommerfeld_coefficient_mJ_per_K2_per_mol_of_atoms": 1.04, "density_g_per_cm3": 7.83, "volume_Å3_per_atom": 24.65, "magnetic_order_without_4f_moments": "none", "dimensions_of_bonding": 3, "is_polar": false, "nearest_neighbours_Å": {"Tm–Se": 2.83, "Pm–Se": 2.9, "Nd–Se": 2.93}, "neighbours": {"Nd1": "6 Se at 2.93 Å [NdSe₆ octahedron, angles 86 to 94°]", "Nd2": "6 Se at 3.00 Å [NdSe₆ octahedron, angles 86 to 94°]", "Pm": "6 Se at 2.90 Å [PmSe₆ octahedron]", "Tm": "6 Se at 2.83 Å [TmSe₆ octahedron]", "Se1": "3 Tm at 2.83 Å and 3 Nd at 3.00 Å", "Se2": "2 Tm at 2.83 Å, 1 Pm at 2.90 Å and 3 Nd (1 at 2.93 and 2 at 3.00 Å)"}, "lowest_mixture_of_other_formulas": [{"formula": "NdTmSe2", "space_group": "R-3m", "share_of_atoms": 0.75, "formation_energy_eV_per_atom": -2.063, "structure_is_from": "Alexandria"}, {"formula": "NdSe", "space_group": "Fm-3m", "share_of_atoms": 0.125, "formation_energy_eV_per_atom": -2.138, "structure_is_from": "the Materials Project"}, {"formula": "PmSe", "space_group": "Fm-3m", "share_of_atoms": 0.125, "formation_energy_eV_per_atom": -2.134, "structure_is_from": "the Materials Project"}], "energy_above_that_mixture_meV_per_atom": 7}, "structure": {"cell": {"a": 8.164, "c": 20.502}, "sites": [["Nd", "3a", 0, 0, 0], ["Nd", "9e", 0.5, 0, 0], ["Pm", "3b", 0, 0, 0.5], ["Tm", "9d", 0.5, 0, 0.5], ["Se", "6c", 0, 0, 0.2429], ["Se", "18h", 0.1625, 0.8375, 0.0886]], "relaxed_in": "r²SCAN+rVV10", "before_relaxation": {"source": "a calculated one from the Alexandria database", "space_group": "R-3m", "cell": {"a": 8.202, "c": 20.806}, "sites": [["Nd", "3a", 0, 0, 0], ["Nd", "9e", 0.5, 0, 0], ["Pm", "3b", 0, 0, 0.5], ["Tm", "9d", 0.5, 0, 0.5], ["Se", "6c", 0, 0, 0.243], ["Se", "18h", 0.1626, 0.8374, 0.0886]]}}, "notes_on_the_results": {"notes": ["Through its 6 Se, Nd1 shares edges with 6 Nd and 6 Tm, and corners with 6 Pm. Through its 6 Se, Nd2 shares edges with 6 Nd, 2 Pm and 4 Tm, and corners with 6 Tm. Through its 6 Se, Pm shares edges with 6 Nd and 6 Tm, and corners with 6 Nd. Through its 6 Se, Tm shares edges with 6 Nd, 2 Pm and 4 Tm, and corners with 6 Nd.", "The formation energy is relative to double hcp Nd, double hcp Pm, hcp Tm (taken without spin, though weak 5d moments would lower that metal by about 25 meV per atom in r²SCAN with 4f frozen) and trigonal Se.", "Holding 4f in the core leaves false steps in formation energy from one lanthanide to the next. The energy above the hull mostly cancels these steps. A frozen 4f shell overstates the lanthanides' contraction. Tm is really divalent in salts such as its diiodide, but is held trivalent here. This crystal's salt-forming anions can't take three electrons from each Tm, so it may really hold Tm²⁺, with another gap, volume and energy, or lie above a mixture that does.", "No lower state came from starting with parallel or opposed spins."], "on_the_method": {"known_error": "On compounds with a large volume per atom in our tests, it missed measured formation enthalpies by 0.06 eV per atom and volumes by 1.7% on average. Its competing phases and elements may have used any of our builds. Put on one zero, their energies agreed within 0.13 meV per atom in nine of ten, but about one magnetic run in fifty ended in another state."}}, "run_times": {"relaxation_and_ground_state": ["The learned potential PET-OMat, first guess at the structure, which DFT may not use (16 atoms): 20 s on 4 vCPUs (AMD EPYC).", "Our DFT code, r²SCAN+rVV10 single point, 3 runs (16 atoms): from 17 s (108 k-points, light settings) to 27 s (3×3×3 k-mesh, spin-polarised) on 4 vCPUs (Intel Xeon), summing to 63 s.", "Our DFT code, r²SCAN+rVV10 single point, 9 runs: from 6 s (16 atoms, 108 k-points, spin-polarised, light settings) to 18 s (32 atoms, 49 k-points, spin-polarised, light settings) on 16 vCPUs, summing to 1.8 min.", "Our DFT code, r²SCAN+rVV10 relaxation, 2 runs (16 atoms): 12 s (100 k-points, 5 steps) and 32 s (8×8×8 k-mesh, 4 steps) on 16 vCPUs (AMD EPYC).", "Our DFT code, r²SCAN+rVV10 single point with band energies (16 atoms, 5×5×5 k-mesh, bands at 65 k-points): 18 s on 16 vCPUs (AMD EPYC).", "Together these used 51 vCPU-minutes."]}}